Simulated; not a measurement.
{"formula": "SnNb2O6", "space_group": "C2/c", "property": "point defect", "of": {"defect": "interstitial O"}, "method": {"name": "r²SCAN supercell at one k-point, searched from several starting structures in PBEsol, relaxed in VASP, given its energies by single points in our DFT code, corrected for its size, and set against HSE06's band edges", "program": "VASP 6.6.1 for the supercells' structures, with our DFT code for their energies, our DFT code for the band edges and the permittivity, and pydefect 0.10.1 for the correction", "known_error": "This sort of defect wasn't checked systematically, but donors' levels deeper than 0.1 eV were 0.4 eV from measured ones on average, and anion vacancies' 0.6 eV; formation energies were 0.5 eV off for Schottky and Frenkel pairs, nearly all in halides, and a like calculation of neutral oxygen vacancies was 0.8 eV off. All those tests but the oxygen vacancies' had VASP's energies for the supercells, and not our DFT code's. The cells weren't relaxed again in our DFT code, which would usually change the energies only slightly."}, "notes": ["O₂ is taken as no richer than at 1000 K and 1 bar, and all else is at 0 K.", "Only its likeliest places were calculated, so a lower one may have been missed. Only the nearest neighbours are listed, so longer bonds may be left out. In such a compound of Nb, HSE06's gap may be too wide as well as too narrow, and the levels' depths err with it. The edges' error also passes into the formation energies of charged states, and of those with a shallow or localised carrier.", "The remaining notes are on the crystal's structure and ground state.", "The gap in r²SCAN is typically 20 to 30% too narrow, by our tests."], "caution": "Some of these results are doubtful; see the notes after them.", "structure": {"cell": {"a": 17.168, "b": 4.892, "c": 5.586, "beta": 91.4}, "sites": [["Sn", "4e", 0, 0.2273, 0.25], ["Nb", "8f", 0.1699, 0.2407, 0.6749], ["O", "8f", 0.0729, 0.0804, 0.5931], ["O", "8f", 0.1435, 0.4605, 0.9267], ["O", "8f", 0.2192, 0.0607, 0.3508]], "relaxed_in": "r²SCAN", "starting_structure": "a measured one from the Crystallography Open Database"}, "values": {"host_band_gap_eV": 2.5, "stable_charges": [0, -2], "further_charges_may_be_stable": true, "transition_levels": [{"charges": "0/-2", "above_valence_band_eV": 1.54, "below_conduction_band_eV": 0.96}], "formation_energy_with_fermi_level_at_valence_band_top_eV": {"0": 2.04, "-2": 5.12}, "formation_energy_with_fermi_level_in_mid_gap_eV": 2.04, "growth_for_these_energies": {"favours_the_defect": "most", "chemical_potentials_from_elements_at_0_K_eV": {"O": -2.55}, "in_equilibrium_with": ["solid Nb₂O₅ from the Materials Project", "solid SnO₂ from the Materials Project"]}, "opposite_growth": {"chemical_potentials_from_elements_at_0_K_eV": {"O": -3.06}, "in_equilibrium_with": ["elemental Sn", "solid Nb₂O₅ from the Materials Project"], "adds_to_formation_energy_eV": 0.51}}, "ground_state": {"method": "r²SCAN", "program": "our DFT code", "energy_above_hull_meV_per_atom": 0, "magnetic_order": "none"}, "notes_on_the_results": {"notes": ["Charges from 0 to −2 were calculated, in a supercell of 72 atoms whose images lie 10.4 Å apart. There, at one mean-value k-point, away from Γ, VASP relaxed nine defect structures with PBEsol, and then, with r²SCAN, the best at each charge that the defect held. A relaxation stops, often at its first step in the second functional, once it is predicted to gain under 4 meV more in the first or 8 meV in the second, and that gain is counted. One that runs out of steps may have up to 50 meV left. The size correction (after Kumagai and Oba) uses a static permittivity of 20 to over 200 by axis.", "Aligned by the mean electrostatic potential, HSE06's valence-band top lies 0.28 eV below r²SCAN's, and its conduction-band bottom 0.34 eV above r²SCAN's, whose gap is 1.89 eV with the supercell's settings. These values leave out spin–orbit coupling, which hardly changes the ground state's gap. Unless it is said below, a deep level stays put while those edges move, so its depth changes by that edge's shift.", "The formation energies and levels are from single points in our DFT code with r²SCAN, at the same k-point, on the structures that VASP relaxed: the perfect cell's and the defect's at charges of 0 and −2, and also as the trapped hole distorts it. The elements' energies are our DFT code's too, as the chemical potentials are. The structures, the spins and the orbitals that decide which states count are VASP's. So are r²SCAN's own gap and band edges above.", "The level (0/−2) takes more than one electron at once (negative U), and there the charge −1 lies 1.04 eV higher with its hole self-trapped (and its self-interaction taken out).", "At a charge of −2, it has 1 Nb at 1.95 Å, 1 Sn at 2.13 Å and 2 O at 2.29 to 2.37 Å, and one O atom has moved 1.1 Å away from it. At a charge of 0, it has 2 Sn at 1.90 to 2.20 Å.", "From its element at 0 K, whatever else that would form, it costs 2.55 eV less.", "No run was made at a positive charge, since the search stops where PBEsol shows no level of the defect's own for more holes, so such a state isn't ruled out. Not every starting structure settled in the search for a distortion that traps a hole at a charge of −2, so a lower state at a charge of −1 may have been missed.", "These further numbers aren't settled. The distortion that traps the hole costs 0.76 eV, so that its light would peak at 1.24 eV. At a charge of −1 the search for a trapped hole found one that is bound by 0.70 eV, but its level reached the gap's other edge, where this method can't follow it. The distortion that traps the hole costs 1.18 eV, so that its light would peak at 0.62 eV.", "With the Fermi level at the valence-band top, the formation energy is 4.61 eV at a charge of −1. By these runs that charge is never stable."]}, "run_times": {"this_property": ["Our DFT code, r²SCAN single point, 5 runs: from 10 s (18 atoms, 36 k-points) to 53 s (72 atoms, 1 k-point) on 4 vCPUs (Intel Xeon), summing to 2.2 min.", "Our DFT code, HSE06 single point with band energies (18 atoms, 36 k-points, bands at 3 k-points): 58 s on 16 vCPUs (AMD EPYC).", "Our DFT code, r²SCAN single point with band energies, 2 runs (18 atoms, 100 k-points): 18 s (bands at 4 k-points) and 35 s (bands at 14 k-points) on 4 vCPUs.", "Our DFT code, r²SCAN DFPT Γ-point phonons, permittivity and Born charges with their ground state (18 atoms, 72 k-points, 72-point k-mesh for the density and further k-points of its own for the field's response): 53 s on 16 vCPUs (Intel Xeon).", "Our DFT code, r²SCAN DFPT Γ-point phonons with their ground state (18 atoms, 270 k-points): 3.0 min on 16 vCPUs (Intel Xeon).", "pydefect, finite-size charge corrections, 17 runs: 2 to 8 s each on 4 vCPUs, summing to 68 s.", "Its runs, timed or not, include those on the perfect crystal, and any on an element, but not those behind its hull of competing phases."]}}